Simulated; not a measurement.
{"formula": "MgMn5S8", "space_group": "I-4m2", "property": "electric field gradients and quadrupole couplings", "method": {"name": "r²SCAN", "program": "dft", "known_error": "In our tests on 74 crystals, none a known magnet or with a U, 83 quadrupole couplings lay typically 10% from the measured ones, but small ones can be far off, and in four salts with nearly degenerate d orbitals Fe's Mössbauer splittings were mostly 1.6 to 3 times too large."}, "notes": ["The gradients are for atoms at rest. Vzz is the tensor's principal value of largest size. A coupling is the size of eQVzz/h, for the isotope's tabulated quadrupole moment Q (Stone, IAEA, INDC(NDS)-0833, 2021). A site's number counts its element's sites in the structure's order.", "The remaining notes are on the crystal's structure and ground state.", "Without a U, r²SCAN can turn an insulating sulfide or selenide with moments into a metal, as r²SCAN did GaV₄S₈ in our tests, though most such metals had no gap in HSE06 either.", "r²SCAN can give a metal moments that are too large, or that the real one lacks, and can choose the wrong order.", "r²SCAN's large moments on Mn made several metals' volumes over 5% too large in our tests."], "caution": "Some of these results are doubtful; see the notes after them.", "structure": {"cell": {"a": 7.434, "c": 9.643}, "sites": [["Mg", "2a", 0, 0, 0], ["Mn", "2c", 0, 0.5, 0.25], ["Mn", "8i", 0.2504, 0, 0.3751], ["S", "8i", 0.2273, 0, 0.6197], ["S", "8i", 0.2763, 0, 0.1323]], "relaxed_in": "r²SCAN", "starting_structure": "a calculated one from the Alexandria database"}, "values": {"sites": {"Mg": {"Vzz_1e21_V_per_m2": 0.55, "asymmetry": 0.11, "isotope": "25Mg", "quadrupole_coupling_size_MHz": 2.66, "highest_NQR_line_MHz": 0.797}, "Mn1": {"Vzz_1e21_V_per_m2": 1.48, "asymmetry": 0.28, "Vzz_axis": "along c", "isotope": "55Mn", "quadrupole_coupling_size_MHz": 11.8, "highest_NQR_line_MHz": 3.49}, "Mn2": {"Vzz_1e21_V_per_m2": 1.52, "asymmetry": 0.23, "Vzz_axis": "towards a neighbouring S", "isotope": "55Mn", "quadrupole_coupling_size_MHz": 12.2, "highest_NQR_line_MHz": 3.61}, "S1": {"Vzz_1e21_V_per_m2": 3.33, "asymmetry": 0.03, "isotope": "33S", "quadrupole_coupling_size_MHz": 5.59, "highest_NQR_line_MHz": 2.8}, "S2": {"Vzz_1e21_V_per_m2": -3.04, "asymmetry": 0.6, "isotope": "33S", "quadrupole_coupling_size_MHz": 5.1, "highest_NQR_line_MHz": 2.7}}}, "ground_state": {"method": "r²SCAN", "program": "dft", "energy_above_hull_meV_per_atom": 48, "magnetic_order": "ferrimagnetic", "kind_of_order_is_decided_in_this_method": false}, "notes_on_the_results": {"notes": ["By Löwdin's projections, Mn1's d orbitals hold 5.35 electrons, and dxy + dx²−y² − (dxz + dyz)/2 − dz² is +0.01, with z along the axis of Vzz; Mn2's d orbitals hold 5.34 electrons, and dxy + dx²−y² − (dxz + dyz)/2 − dz² is +0.15, with z along the axis of Vzz. These counts move charge from anions to cations, so they compare only between sites with like neighbours, and to about 0.03 electron. A positive imbalance makes Vzz more positive, but uneven p orbitals, which aren't counted, often outweigh it.", "At Mg, S1 and S2, a coarser mesh of k-points may change the gradient by up to a quarter, or by 0.04 × 10²¹ V/m² where it is small.", "The gradients are those of the magnetic state, whose order, uneven filling of the orbitals or slight distortion can give a site a gradient or an asymmetry that the structure's symmetry forbids. Where it makes a site's atoms differ, the largest is given. Vzz runs from +0.79 to +1.52 at Mn2, from −1.46 to +3.33 at S1 and from −3.04 to −2.18 at S2. An NQR line leaves out the hyperfine field of that order, which would split it.", "The remaining notes are on the crystal's structure and ground state.", "The crystal's relaxation began in space group F-43m with 14 atoms in the primitive cell, and didn't keep that symmetry.", "The magnetic order is undecided, since the lowest states are too close to rank with confidence.", "Against the structure on which the magnetic orders were first compared, the lowest one's relaxation strains the crystal by up to 6.3% and shifts atoms by up to 0.06 Å."]}, "run_times": {"this_property": ["r²SCAN single point with electric field gradients, 2 runs (14 atoms, spin-polarised): 37 s (7×7×7 k-mesh) and 77 s (9×9×9 k-mesh) on 16 vCPUs (AMD EPYC).", "r²SCAN single point (14 atoms, 7×7×7 k-mesh, spin-polarised): 44 s on 16 vCPUs (AMD EPYC).", "Together these used 42 vCPU-minutes."]}}